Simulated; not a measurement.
{"formula": "BaCuO2", "space_group": "P6_3/mmc", "property": "magnetic ordering temperature, exchange couplings and magnons", "method": {"name": "r²SCAN+U (U = 3 eV on Cu) fit to collinear orders' energies, with a classical Monte Carlo", "program": "Our DFT code and UppASD 6.0.2", "known_error": "Our tests had too few crystals with such spins to give its error."}, "notes": ["These values belong to the calculated collinear order, which may well not be the real one, and another order would have others.", "The couplings are from the energies of collinear orders, with the relaxed crystal held. 14 runs were made, in cells of up to 32 atoms. The k-meshes have 32 to 147 points.", "The magnons are from linear spin-wave theory without anisotropy.", "Without a U, this fit gave KCuF₃ five times its measured temperature, so with spins on Cu its temperatures may be far too high.", "The Curie–Weiss temperature is much rougher than an ordering temperature, and can have the wrong sign where couplings compete.", "A coupling's neighbours are the number of such pairs that an atom of its first site has, on average.", "With the same couplings, quantum spins S would have mean-field and Curie–Weiss temperatures (S + 1)/S times as large as these classical ones.", "With a U the couplings and magnons may still be too strong. Classical spins order too low, which can hide that in the temperature.", "The remaining notes are on the crystal's structure and ground state.", "In our tests on ten oxides and oxychlorides of divalent Cu, the gap in r²SCAN with a U missed measured ones by 0.4 eV on average, and was from 1.0 too narrow to 0.4 too wide.", "r²SCAN+U can choose the wrong magnetic order, or give one to a crystal that really has none."], "caution": "Some of these results are doubtful; see the notes after them.", "structure": {"cell": {"a": 4.158, "c": 11.748}, "sites": [["Ba", "2a", 0, 0, 0], ["Cu", "2c", "1/3", "2/3", 0.25], ["O", "4f", "1/3", "2/3", 0.1027]], "relaxed_in": "r²SCAN+U (U = 3 eV on Cu)", "starting_structure": "a calculated one from the Alexandria database"}, "values": {"neel_temperature_K": 16, "mean_field_temperature_K": 23, "curie_weiss_temperature_K": 18, "model_keeps_the_order": true, "magnon_bandwidth_meV": 28, "fastest_magnon_speed_km_per_s": 3.4, "slowest_magnon_speed_km_per_s": 1.4, "mean_spins_with_what_they_induce_μB": {"Cu": 1.0}, "chief_couplings": [{"pair": "Cu–Cu", "distance_Å": 4.16, "neighbours": 6, "spins": "67% opposed", "J_meV": -0.26}, {"pair": "Cu–Cu", "distance_Å": 6.35, "neighbours": 6, "spins": "67% opposed", "J_meV": 0.12}, {"pair": "Cu–Cu", "distance_Å": 7.59, "neighbours": 6, "spins": "parallel", "J_meV": 1.09}, {"pair": "Cu–Cu", "distance_Å": 8.32, "neighbours": 6, "spins": "parallel", "J_meV": -0.16}]}, "ground_state": {"method": "r²SCAN+U", "program": "our DFT code", "energy_above_hull_meV_per_atom": 213, "magnetic_order": "antiferromagnetic", "kind_of_order_is_decided_in_this_method": false}, "repeats": [{"of": "a fit to the energies of spin orders", "report": ["Exchange couplings from the energies of collinear orders, by VASP with r²SCAN+U, with the relaxed crystal held. 14 runs were made, in cells of up to 32 atoms. The k-meshes have 18 to 72 points.", "They are fitted to E = −Σ J e·e over pairs of unit vectors, so a positive J favours parallel spins. There are 5 couplings, out to 8.3 Å, which take in those of longer bonds. Of those, 2 are too small to tell from none, and taken as none. The fit misses the energies by 0.10 meV per spin, over a range of 4.7. So large a misfit could hide weak couplings that matter, so the results are rough. The spins are Cu 1.0 μB, by the orders' net moments.", "The chief couplings in meV, each with the first atom's number of such neighbours and how their spins lie: Cu–Cu −0.27 (6 at 4.16 Å, 67% opposed), +0.09 (6 at 6.35 Å, 67% opposed), +0.56 (6 at 7.59 Å, parallel).", "All of one atom's couplings add up to: Cu +3.72 meV. In such a sum each counts as positive where it favours this order. In the model, parallel spins lie 0.70 meV per spin above this order, with the structure held. A ground state's lead needn't agree, since there parallel spins relax a structure of their own.", "In the model this order is stable against every small turn, so no spiral, canting or other order lies lower.", "In a classical Monte Carlo (UppASD) it orders at 11 K, against 14 K in mean field. The Curie–Weiss temperature is +9.0 K for these classical spins, and would be (S + 1)/S times that for quantum spins S with the same magnons.", "Magnons, by UppASD's linear spin-wave theory without anisotropy: their band is 15 meV wide, and long waves travel at 2.7 km/s in the fastest direction and 1.5 in the slowest.", "This fit gave KCuF₃ five times its measured temperature, so with spins on Cu its temperatures may be far too high."], "run_times": {"this_calculation": ["UppASD, classical Heisenberg Monte Carlo temperature scan with the model's ground state and spin waves (4 spins and 36 couplings per cell, supercells of some thousands of spins): 23 s on 16 vCPUs (AMD EPYC)."]}}], "notes_on_the_results": {"notes": ["Those differ slightly, which adds to the error of any difference between the runs, and can by itself fail a check.", "They are fitted to E = −Σ J e·e over pairs of unit vectors, so a positive J favours parallel spins. There are 5 couplings, out to 8.3 Å, which take in those of longer bonds. Of the couplings, 1 is too small to tell from none, and taken as none. The fit misses the energies by 0.17 meV per spin, where those energies span 7.7 meV per spin. So large a misfit could hide weak couplings that matter, so the results are rough.", "All of one atom's couplings add up to: Cu +5.85 meV. In such a sum each counts as positive where it favours this order. In the model, parallel spins lie 0.56 meV per spin above this order, with the structure held.", "In the model this order is stable against every small turn, so no spiral, canting or other order lies lower.", "The remaining notes are on the crystal's structure and ground state.", "The crystal lies 213 meV per atom above another structure of this formula, one from the Materials Project in space group Cmcm.", "The magnetic order is undecided, since the lowest states are too close to rank with confidence.", "The gap depends on the order: in r²SCAN+U and on the same k-points, another state, with a net moment of 1.0 μB per formula unit, has a gap that is 0.07 eV narrower."]}, "run_times": {"this_property": ["Our DFT code, r²SCAN+U single point, 2 runs (16 atoms, spin-polarised): 3.4 min (64 k-points) and 5.3 min (60 k-points) on 4 vCPUs (AMD EPYC).", "Our DFT code, r²SCAN+U single point, 2 runs (32 atoms, 32 k-points, spin-polarised): 23 to 24 min each on 16 vCPUs (AMD EPYC).", "Our DFT code, r²SCAN+U single point, 4 runs (spin-polarised): from 43 s (8 atoms, 147 k-points) to 5.2 min (16 atoms, 60 k-points) on 4 vCPUs (AMD EPYC), summing to 8.0 min.", "Our DFT code, r²SCAN+U single point, 6 runs (spin-polarised): from 74 s (32 atoms, 36 k-points) to 5.2 min (32 atoms, 32 k-points) on 16 vCPUs (AMD EPYC), summing to 14 min.", "UppASD, classical Heisenberg Monte Carlo temperature scan with the model's ground state and spin waves (4 spins and 48 couplings per cell, supercells of some thousands of spins): 19 s on 16 vCPUs (AMD EPYC).", "Together these used 17 vCPU-hours."]}}